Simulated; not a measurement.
{"formula": "Sc3Cu", "space_group": "Immm", "property": "Bader charges", "method": {"name": "r²SCAN, with Bader's analysis of the density", "program": "our DFT code", "known_error": "In our tests on over 100 crystals, our DFT code's and VASP's mean charges of an element differed by 0.01 e in the median, and by about 0.3 e at most, in perchlorates, where our DFT code's match a calculation with all the electrons."}, "notes": ["A Bader charge is not an oxidation state: in a salt it's usually smaller, and in an alloy it also counts how the atoms share the space.", "Our own script averages the atoms' charges, and gives any maximum of the density on a bond between two like atoms of a non-metal or metalloid to those atoms.", "Electrons between the atoms, as in an electride, count as an atom's unless the density has a maximum there."], "caution": "Some of these results are doubtful; see the notes after them.", "values": {"mean_charges_e": {"Sc": null, "Cu": -2.27}, "mean_basin_volumes_Å3": {"Sc": 15.9, "Cu": 29.9}, "electrons_outside_the_atoms_per_formula_unit": null}, "structure": {"cell": {"a": 3.375, "b": 4.824, "c": 10.222}, "sites": [["Sc", "2a", 0, 0, 0], ["Sc", "4j", 0.5, 0, 0.2923], ["Cu", "2c", 0.5, 0.5, 0]], "relaxed_in": "r²SCAN", "starting_structure": "a calculated one from the Alexandria database"}, "ground_state": {"method": "r²SCAN", "program": "our DFT code", "energy_above_hull_meV_per_atom": 72, "magnetic_order": "none"}, "notes_on_the_results": {"notes": ["The density has maxima away from the nuclei, whose 0.75 electrons per formula unit belong to no atom.", "Some are so faint that a small change of the density could remove them. Sc has +1.01 e with them and about +0.76 without, so its charge is not settled.", "The basins leave out 7% of the cell, where the density is under 0.001 electrons per bohr³ or belongs to no atom.", "The remaining notes are on the crystal's structure and ground state.", "Another structure of this formula, one from Alexandria in space group Pnma, lies 52 meV per atom below the crystal."]}, "run_times": {"this_property": ["Our DFT code, r²SCAN single point with Bader charges (4 atoms, 2,560 k-points): 48 s on 4 vCPUs (Intel Xeon)."]}}